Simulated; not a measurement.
{"fragment": "CH3CH(CH2)NCHCNC(CH2)CH2", "formula": "C8H11N2", "face": "Ni(111)", "about": "Part of a network of reactions for the thermal atomic layer deposition of Ni on itself. The slab was cut from the crystal at rev-vdW-DF2's lattice (a = 3.497 Å), and is 6.1 Å thick, with its lowest 50% of atoms held. It's a magnet in rev-vdW-DF2, with up to 0.7 μB on an atom, and the learned potentials that proposed its structures take no spin. In rev-vdW-DF2's tests of this slab with Cl, CO and an adatom, a finer k-mesh than the energies' moved an energy of adsorption by up to 0.01 eV (0.8%), a wider cell (where the site was the same) by 0.007 eV (0.4%), and more held layers by 0.01 eV (0.6%), where the percentages are of those energies' mean size. r²SCAN+rVV10 makes the clean slab a stronger magnet than rev-vdW-DF2 does (0.81 μB an atom against 0.65), and can stand apart on it: counted from CH₄ and H₂, it puts a C atom 0.48 eV higher, against at most 0.13 on the pure metals without spin.", "method": "Plane-wave PAW DFT. rev-vdW-DF2 made the structures and vibrations, from starts that learned potentials proposed, and r²SCAN+rVV10, optB88-vdW and RPBE are single points on those structures. optB88-vdW is close kin to rev-vdW-DF2, so their agreement shows little, and RPBE has no dispersion, so it binds large fragments too weakly. A star marks what is adsorbed. Each fragment is alone in its cell on a clean face, where a film that grows is crowded and rough. Energies are electronic, with no zero-point energy unless they say so. The slab is Ni100, with its lowest 50 atoms held, in a cell of 1.32 nm² by 22.5 Å, with a dipole correction. Its k-mesh is 2×2 shifted for structures and 2×2 shifted for energies, which are extrapolated from a Gaussian smearing of 0.2 eV. Each energy had a search for lower electronic states. rev-vdW-DF2's also tested for a magnet, and the other methods have spin only where it found one. Free molecules and solids were relaxed in rev-vdW-DF2 too, in cells and meshes of their own, and each method has one cutoff for them and the slab. Atoms count as bonded within 1.22 times the sum of their covalent radii plus 0.1 Å, and hollows of different stacking aren't told apart. Wavenumbers are with the slab held still, so by the reduced mass the stretch of a bond to one of its atoms is too low, by up to about half where that atom is much the lighter.", "search": "The learned potential PET-MAD relaxed 112 starts, which were made by docking it at random sites. It then tried 96 changes to the lowest. Another learned potential relaxed 144 more starts. DFT relaxed 4 of the proposed structures.", "known_errors": ["Against 9 binding energies of H, O and small molecules on Ru, Rh and Ir, derived from measurements, the mean absolute error was 0.33 eV (29% of the mean size) in rev-vdW-DF2, 0.49 (43%) in r²SCAN+rVV10, 0.33 (29%) in optB88-vdW and 0.29 (25%) in RPBE. In rev-vdW-DF2, all of them were too strong. RPBE's error is mostly that of NH₃ and two alkanes, which it binds too weakly or not at all. In rev-vdW-DF2, 7 differences between them of over 0.2 eV (0.61 on average) were 25% off, and 100% had the right sign. So rev-vdW-DF2 missed our pass mark (0.2 eV and 25%, with differences under 50% off and 85% right in sign). Trends between faces are barely tested. No measured case had a halogen, a precursor or a large ligand, or was on Mo or a compound.", "A random 75 early fragments were searched again, about three times as hard and from another seed. In rev-vdW-DF2 that found a state over 0.1 eV lower (3% of a mean formation energy) in 6 of them, by at most 0.8 eV. The larger ones among them had had about 50 to 65 starts on PET-MAD, where later ones have 112."], "first_starts_that_became_something_else_on_PET-MAD": {"cyclo[C(NC(CH2)2)CH2CH(CH3)NCH]*": 6, "cyclo[C(CH2)CH2N(CH(CH2)(CH3))CHCN]*": 3, "cyclo[C(CH2)CH2C(CHNCH(CH2)(CH3))N]*": 2, "cyclo[CCHNCH(CH3)CH2N(C(CH2)2)]*": 2, "others": 7}, "formation_energy_eV": {"reaction": "8 CH4(g) + 2 NH3(g) → CH3CH(CH2)NCHCNC(CH2)CH2* + 13.5 H2(g)", "rev-vdW-DF2": 8.01, "r²SCAN+rVV10": 8.81, "optB88-vdW": 8.03, "RPBE": 12.15, "range": "4.14 eV, 45% of their mean size (0.80 eV without RPBE)", "signs": "agree"}, "in_rev-vdW-DF2": {"bonded": "C to 1 Ni (×4); N to 1 Ni; C to 3 Ni; N to 2 Ni; C to 2 Ni", "bonds_to_the_slab_Å": {"C1–Ni(s)": [1.99], "C4–Ni(s)": [2.27], "C5–Ni(s)": [2.0], "N8–Ni(s)": [1.97], "C9–Ni(s)": [1.9, 2.05, 2.34], "C10–Ni(s)": [2.07], "N12–Ni(s)": [1.92, 2.0], "C15–Ni(s)": [2.01, 2.32]}, "own_bonds_Å": {"C1–C4": 1.46, "C4–C5": 1.44, "C4–N8": 1.39, "N8–C9": 1.39, "C9–C10": 1.44, "C10–N12": 1.39, "N12–C13": 1.49, "C13–C15": 1.54, "C13–C18": 1.53}, "bader_charge_e": -1.18, "bader_charges_e": {"C1": -0.13, "C4": 0.35, "C5": -0.14, "N8": -1.04, "C9": 0.15, "C10": 0.3, "N12": -1.01, "C13": 0.33, "C15": -0.25, "C18": 0.02}, "work_function_eV": {"clean": 5.34, "with_it": 4.44}, "d_band_centre_of_the_bonded_atoms_when_clean_eV": -1.46, "moment_of_the_cell_μB": {"clean": 64.57, "with_it": 61.37}, "largest_move_of_a_slab_atom_Å": 0.15, "wavenumbers_cm-1": "73 87 107 135 187 208 242 279 307 324 334 351 360 402 414 431 438 491 520 534 553 575 611 661 708 813 831 846 881 905 926 966 972 980 1003 1069 1087 1107 1138 1162 1181 1257 1262 1274 1284 1330 1342 1350 1401 1413 1428 1433 2654 2872 2925 2931 2976 2984 3002 3002 3014 3053 3077", "poses_and_their_eV_above_it_on_the_structures_mesh": [["C to 1 Ni (×4); N to 1 Ni; C to 3 Ni (×2); N to 2 Ni; H to 1 Ni", 0.0], ["C to 1 Ni (×4); N to 1 Ni; C to 3 Ni; N to 2 Ni; C to 2 Ni", 0.0], ["C to 1 Ni (×4); N to 1 Ni; C to 2 Ni (×2); N to 2 Ni", 0.03], ["C to 1 Ni (×4); N to 1 Ni; C to 3 Ni; N to 2 Ni; C to 2 Ni; H to 1 Ni", 0.1]], "structure_Å": "C1 0.00 0.00 2.09; H2 -0.97 -0.33 2.47; H3 0.85 -0.51 2.55; C4 0.14 1.45 2.00; C5 1.44 2.07 2.07; H6 1.48 3.12 2.37; H7 2.24 1.46 2.51; N8 -1.04 2.18 1.93; C9 -1.08 3.49 1.47; C10 -2.14 4.34 1.95; H11 -2.77 4.01 2.78; N12 -2.25 5.67 1.54; C13 -2.73 6.67 2.53; H14 -3.51 6.17 3.14; C15 -3.34 7.90 1.83; H16 -3.03 8.83 2.34; H17 -4.46 7.87 1.96; C18 -1.57 7.06 3.44; H19 -1.11 6.17 3.90; H20 -0.79 7.59 2.86; H21 -1.92 7.73 4.24; Ni(s) 0.07 -0.46 0.15; Ni(s) 1.35 1.73 0.10; Ni(s) -1.23 1.65 0.04; Ni(s) -2.47 3.73 -0.01; Ni(s) 0.07 3.93 0.03; Ni(s) -3.58 5.88 0.06; Ni(s) -1.12 6.08 0.04; Ni(s) -4.84 8.09 0.07; Ni(s) -2.42 8.19 0.07"}, "doubts": ["Some of these results are doubtful; see the notes after them."], "notes_on_the_results": {"doubts": ["It changes the cell's moment by -3.2 μB in rev-vdW-DF2, but by -1.1 in r²SCAN+rVV10, so their magnetic states may differ."]}, "run_times": ["a search for a fragment's poses with the learned potential PET-MAD (121 atoms): 1,146 s on 16 vCPUs (AMD EPYC).", "relaxations with a learned potential, and not DFT (121 atoms): 37 s on one shared H100.", "rev-vdW-DF2 relaxation of a slab, 5 runs (100 to 121 atoms): 466 to 1,043 s each on 16 vCPUs (AMD EPYC, Intel Xeon).", "rev-vdW-DF2 single point on a slab, with a search for lower electronic states, 4 runs (100 to 121 atoms): 277 to 395 s each on 16 vCPUs (AMD EPYC, Intel Xeon).", "r²SCAN+rVV10 single point on a slab, with a search for lower electronic states, 2 runs (100 to 121 atoms): 543 to 1,005 s each on 16 vCPUs (AMD EPYC).", "optB88-vdW single point on a slab, with a search for lower electronic states, 2 runs (100 to 121 atoms): 272 to 874 s each on 16 vCPUs (AMD EPYC, Intel Xeon).", "RPBE single point on a slab, with a search for lower electronic states, 2 runs (100 to 121 atoms): 229 to 248 s each on 16 vCPUs (AMD EPYC).", "rev-vdW-DF2 force constants of an adsorbate by finite differences in the DFT code, 4 runs (121 atoms): 1,619 to 3,915 s each on 16 vCPUs (AMD EPYC, Intel Xeon)."]}